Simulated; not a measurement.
{"formula": "TaNi14In", "space_group": "P4/mmm", "property": "relaxed structure and formation energy", "method": {"name": "r²SCAN", "program": "dft", "known_error": "On magnetic metals in our tests, it missed measured formation enthalpies by 0.08 eV per atom and volumes by 2% on average. Its competing phases and elements may have used any of our builds. Put on one zero, their energies agreed within 0.13 meV per atom in nine of ten, but about one magnetic run in fifty ended in another state."}, "notes": ["A learned potential took the relaxation's first steps, and DFT finished it. No distortion of lower symmetry was looked for, except any that an order of spins or orbitals brings, so the crystal may be unstable against one.", "The values with spin–orbit coupling rest on a further run, with no atom moved and the spins started along c. All the others leave it out.", "The hull is built from a list of measured and predicted phases of these elements, in the same method. Most of those were relaxed by a learned potential and then loosely by DFT, which in a few left the potential's cell as it was.", "In our tests the cohesive energies of 22 transition metals missed by 0.4 eV per atom on average, and a compound carries its elements' errors in proportion.", "The states at the Fermi level are averaged over about 0.1 eV.", "A label such as Ni1 counts that element's sites, in the structure's order.", "The formation energy is relative to bcc Ta, ferromagnetic fcc Ni and tetragonal In.", "Our list of phases has no other structure of this formula, so none was compared.", "r²SCAN can give a metal moments that are too large, or that the real one lacks, and can choose the wrong order."], "caution": "Some of these results are doubtful; see the notes after them.", "structure": {"cell": {"a": 5.072, "c": 7.107}, "sites": [["Ta", "1a", 0, 0, 0], ["Ni", "1b", 0, 0, 0.5], ["Ni", "1d", 0.5, 0.5, 0.5], ["Ni", "2e", 0, 0.5, 0.5], ["Ni", "2f", 0, 0.5, 0], ["Ni", "8r", 0.2465, 0.2465, 0.2641], ["In", "1c", 0.5, 0.5, 0]], "relaxed_in": "r²SCAN", "before_relaxation": {"source": "a guess, made by putting other elements into a known structure and scaling its cell", "space_group": "P4/mmm", "cell": {"a": 5.12, "c": 7.195}, "sites": [["Ta", "1a", 0, 0, 0], ["Ni", "1b", 0, 0, 0.5], ["Ni", "1d", 0.5, 0.5, 0.5], ["Ni", "2e", 0, 0.5, 0.5], ["Ni", "2f", 0, 0.5, 0], ["Ni", "8r", 0.252, 0.252, 0.2563], ["In", "1c", 0.5, 0.5, 0]]}}, "values": {"formation_energy_eV_per_atom": -0.055, "energy_above_hull_meV_per_atom": 65, "cohesive_energy_eV_per_atom": 4.77, "band_gap_eV": 0.0, "states_at_fermi_level_per_eV_per_atom": 0.99, "unenhanced_sommerfeld_coefficient_mJ_per_K2_per_mol_of_atoms": 2.34, "density_g_per_cm3": 10.15, "volume_Å3_per_atom": 11.43, "magnetic_order": "ferromagnetic", "kind_of_order_is_decided_in_this_method": false, "net_moment_μB_per_formula_unit": 6.65, "formation_energy_with_spin_orbit_eV_per_atom": -0.057, "band_gap_with_spin_orbit_eV": 0.0, "states_at_fermi_level_with_spin_orbit_per_eV_per_atom": 1.0, "dimensions_of_bonding": 3, "is_polar": false, "nearest_neighbours_Å": {"Ni–Ni": 2.44, "Ni–In": 2.54, "Ta–Ni": 2.54}, "neighbours": {"Ta": "12 Ni (4 at 2.54 and 8 at 2.58 Å) [cuboctahedron]", "Ni1, Ni2 and Ni3": "12 Ni at 2.44 to 2.54 Å [cuboctahedron]", "Ni4": "2 Ta at 2.54 Å, 2 In at 2.54 Å and 8 Ni at 2.60 Å [cuboctahedron]", "Ni5": "10 Ni at 2.44 to 2.60 Å, 1 Ta at 2.58 Å and 1 In at 2.61 Å [cuboctahedron]", "In": "12 Ni (4 at 2.54 and 8 at 2.61 Å) [cuboctahedron]"}, "shortest_distances_of_other_pairs_Å": {"Ta–In": 3.59}, "lowest_mixture_of_other_formulas": [{"formula": "TaNi6In", "space_group": "P4/mmm", "share_of_atoms": 0.5, "formation_energy_eV_per_atom": -0.239, "structure_is_by_analogy": true}, {"formula": "Ni", "share_of_atoms": 0.5}], "energy_above_that_mixture_meV_per_atom": 65}, "notes_on_the_results": {"notes": ["The magnetic order is undecided, since the lowest states are too close to rank with confidence."]}, "run_times": {"relaxation_and_ground_state": ["The learned potential PET-OMat, first guess at the structure, which DFT may not use (16 atoms): 8 s on 4 vCPUs (Intel Xeon).", "r²SCAN single point, 10 runs (16 atoms): from 20 s (256 k-points, light settings) to 59 s (256 k-points, spin-polarised, light settings) on 4 vCPUs (Intel Xeon), summing to 8.0 min.", "r²SCAN single point, 6 runs: from 18 s (16 atoms, 256 k-points, spin-polarised, light settings) to 79 s (16 atoms, 1,176 k-points, spin-polarised) on 16 vCPUs, summing to 4.6 min.", "r²SCAN relaxation, 2 runs (16 atoms): 11 s (200 k-points, spin-polarised, 5 steps) and 14 s (216 k-points, 7 steps) on 16 vCPUs.", "r²SCAN single point with band energies (16 atoms, 1,176 k-points, bands at 138 k-points, spin-polarised): 31 s on 16 vCPUs (AMD EPYC).", "r²SCAN single point with density of states (16 atoms, 108 k-points, 864-point k-mesh for the density of states, spin-polarised): 25 s on 16 vCPUs (Intel Xeon).", "r²SCAN+SOC single point with density of states (16 atoms, 108 k-points, 864-point k-mesh for the density of states): 1.7 min on 16 vCPUs (Intel Xeon).", "Together these used 2.6 vCPU-hours."]}}